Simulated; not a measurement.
{"formula": "CsRb2EuF6", "space_group": "C2/m", "property": "Bader charges", "method": {"name": "r²SCAN, with Bader's analysis of the density", "program": "our DFT code", "known_error": "In our tests on over 100 crystals, our DFT code's and VASP's mean charges of an element differed by 0.01 e in the median, and by about 0.3 e at most, in perchlorates, where our DFT code's match a calculation with all the electrons."}, "notes": ["A Bader charge is not an oxidation state: in a salt it's usually smaller, and in an alloy it also counts how the atoms share the space.", "Our own script averages the atoms' charges, and gives any maximum of the density on a bond between two like atoms of a non-metal or metalloid to those atoms.", "The remaining notes are on the crystal's structure and ground state.", "r²SCAN puts Eu's filled 4f levels too high, which narrows the gap of a compound of divalent Eu or closes it, and its volume can be 5% too small. It also binds trivalent Eu too weakly, by about 0.6 eV for each Eu atom beyond its usual error, in our test against measurement.", "Beside the open 4f shell of trivalent Ce, Eu or Yb, the gap in r²SCAN usually opens at the 4f levels, and was 4 to 8 times too narrow in our tests on five oxides.", "r²SCAN can choose the wrong magnetic order, or give one to a crystal that really has none."], "caution": "The crystal's structure or ground state is in some doubt; see the notes after the results.", "values": {"mean_charges_e": {"Cs": 0.92, "Rb": 0.91, "Eu": 2.26, "F": -0.83}, "mean_basin_volumes_Å3": {"Cs": 37.0, "Rb": 28.6, "Eu": 15.3, "F": 19.2}}, "structure": {"cell": {"a": 11.667, "b": 6.849, "c": 6.877, "beta": 122.86}, "sites": [["Cs", "2a", 0, 0, 0], ["Rb", "4i", 0.2454, 0, 0.7168], ["Eu", "2d", 0, 0.5, 0.5], ["F", "4i", 0.2981, 0, 0.1631], ["F", "8j", 0.0819, 0.2717, 0.375]], "relaxed_in": "r²SCAN", "starting_structure": "a calculated one from the Alexandria database"}, "ground_state": {"method": "r²SCAN", "program": "our DFT code", "energy_above_hull_meV_per_atom": 42, "magnetic_order": "ferromagnetic", "kind_of_order_is_decided_in_this_method": false}, "notes_on_the_results": {"notes": ["The basins leave out 3% of the cell, where the density is under 0.001 electrons per bohr³.", "The remaining notes are on the crystal's structure and ground state.", "Its Eu has a moment of about 6 μB, which marks it as trivalent, or nearly so. The real trivalent ion has no moment in its ground state, since its orbital moment, which is left out here, cancels its spin. r²SCAN also puts its one empty majority-spin 4f level at or just above the Fermi level, which closes any real gap or makes it far too narrow.", "The magnetic order is undecided, since the lowest states are too close to rank with confidence."]}, "run_times": {"this_property": ["Our DFT code, r²SCAN single point with Bader charges (10 atoms, 180 k-points, spin-polarised): 43 s on 16 vCPUs (Intel Xeon)."]}}